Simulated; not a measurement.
{"formula": "HfRhZn11", "space_group": "C2/m", "property": "plasma frequency and Fermi velocity", "method": {"name": "r²SCAN", "program": "The DFT code and BoltzTraP2 26.3.1", "known_error": "In our tests on 28 metals, its plasma frequencies missed the measured ones by 13% in the median and were mostly too high, most of all in the magnets Fe and FeSn, at 1.7 and 2.6 times the measured."}, "notes": ["BoltzTraP2 interpolated the bands from 2390 irreducible k-points. The sums over the Fermi surface are at 300 K, without spin–orbit coupling. The plasma frequency is Drude's, unscreened. All electrons are taken to have one mean free path λ, which isn't calculated. Correlations that make electrons heavier are left out."], "structure": {"cell": {"a": 5.05, "b": 12.282, "c": 6.557, "beta": 111.58}, "sites": [["Hf", "2a", 0, 0, 0], ["Rh", "2c", 0, 0, 0.5], ["Zn", "2d", 0, 0.5, 0.5], ["Zn", "4e", 0.25, 0.25, 0], ["Zn", "8j", 0.1029, 0.3945, 0.2098], ["Zn", "8j", 0.16, 0.1736, 0.3511]], "relaxed_in": "r²SCAN", "starting_structure": "a calculated one from the Alexandria database"}, "values": {"plasma_frequency_eV": 4.31, "rms_fermi_velocity_1e5_m_per_s": 5.65, "resistivity_times_mean_free_path_1e-16_ohm_m2": 16.2, "lowest_plasma_frequency_eV": 4.01, "highest_plasma_frequency_eV": 4.71, "resistivity_times_mean_free_path_along_best_axis_1e-16_ohm_m2": 14.7, "resistivity_times_mean_free_path_along_worst_axis_1e-16_ohm_m2": 17.7}, "ground_state": {"method": "r²SCAN", "program": "dft", "energy_above_hull_meV_per_atom": 59, "magnetic_order": "none"}, "notes_on_the_results": {"notes": ["The plasma frequency is 4.71 eV at 2° from c, 4.17 at 2° from the normal to the bc plane and 4.01 along b, with a root mean square of 4.31. On their own k-mesh, these sums have 0.32 states per eV and atom at the Fermi level.", "The resistivity times λ is 14.7 × 10⁻¹⁶ Ω m² along c, 16.3 normal to the bc plane and 17.7 along b, with a harmonic mean of 16.2."]}, "run_times": {"this_property": ["r²SCAN single point with band energies, 8 runs (13 atoms, 240 k-points): from 9 s (bands at 124 k-points) to 71 s (bands at 1,195 k-points) on 16 vCPUs, summing to 4.2 min.", "BoltzTraP2, band interpolation and Boltzmann transport, 4 runs (13 atoms, 7 bands): from 5 s (124 irreducible k-points) to 33 s (2,390 irreducible k-points) on 4 vCPUs (AMD EPYC), summing to 57 s.", "Together these used 71 vCPU-minutes."]}}